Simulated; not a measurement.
{"material": "amorphous SiO₂/largely crystalline HfO₂ with an oxide layer of 75% Y and 25% Mg", "family": "dipole layers between amorphous silica and largely crystalline hafnia", "design": {"dopant": "Mg", "codopant": "Y", "share": 75}, "added_cations_1e14_per_cm2": {"Mg": 1.81, "Y": 5.44}, "method": "Learned potentials made this structure. NEP89 quenched the two films, and PET-MAD relaxed them, and then, with every mass set to 25 u, melted the middle of the stack at 5000 K, held it at 3200 K for 4.5 ps, cooled it to 1400 K in 9 ps and then to 100 K, and relaxed it. r²SCAN at 500 eV (PAW, Γ point, dipole correction) then relaxed it for up to 12 steps, towards 0.12 eV/Å. Atoms tagged 0 stayed where the potentials put them, and those tagged 2 moved as one body. The undoped stacks' and crystalline oxides' values were calculated beforehand in the DFT code, with the same PAW files. A threshold shift is the vacuum step of a blank, which is the same stack with a layer of HfO₂, less this stack's.", "check_against_measurements": "This method missed its check: for six elements, differences between mean shifts were 0.32 V off, where 0.25 was allowed and predicting no change gives 0.44. That supports a large change's direction, and not its size. The other quantities are unchecked. Measured with Y alone, in other stacks: −0.14 V for 0.1 nm of its oxide, and −0.22 V for 0.7 nm (Zheng et al., IEEE Transactions on Electron Devices, 2022).", "limits": "There is no silicon channel, gate metal or fixed charge, and the layer was put at the interface by hand. The potentials have no explicit long-range electrostatics. PET-MAD's energies favour large dipoles more than r²SCAN's do, so it probably exaggerates differences between layers. The slab's free faces can set its gap. The melt's height is fixed by an assumed volume for each oxide, which the added thickness mostly repeats.", "note": "This is one small glass. Its step scatters from glass to glass by 0.6 to 1.2 V, depending on the layer, so only the mean of many is a prediction. A state's shares are as the DFT code divides it among the atoms, and another division would give other shares.", "zero_of_the_shifts": "The blank only adds HfO₂ to HfO₂, which should shift nothing, yet its vacuum step lies 0.26 ± 0.05 V from that of the stack with no layer, for an unknown cause. So the zero of these shifts is unsure by about that much, and those from the blank were mostly more negative than the measured ones.", "threshold_shift_of_all_cells_V": {"mean": -0.417, "standard_error": 0.074, "cells": 127, "mean_from_the_stack_with_no_layer": -0.151}, "r2SCAN": {"vacuum_step_hafnia_less_silica_eV": -1.23, "slab_gap_eV": 4.311, "highest_filled_state_shares": {"O": 0.95, "Si": 0.03, "Hf": 0.0, "Y": 0.02, "Mg": 0.0}, "lowest_empty_state_shares": {"O": 0.44, "Si": 0.0, "Hf": 0.54, "Y": 0.02, "Mg": 0.0}, "threshold_shift_V": 0.264, "largest_force_left_eV_per_angstrom": 0.072, "dopants": {"Mg": {"effective_coordination_number": 4.28, "oxygen_bond_angstrom": 2.039, "share_of_its_oxygens_on_Si": 0.62, "share_of_its_oxygens_on_Hf": 0.25}, "Y": {"effective_coordination_number": 5.03, "oxygen_bond_angstrom": 2.286, "share_of_its_oxygens_on_Si": 0.54, "share_of_its_oxygens_on_Hf": 0.46}}, "Si_O_Si_bridges": 42, "oxygens_on_one_Si": 12, "O_O_bonds": 0}, "HSE06_on_that_structure": {"vacuum_step_hafnia_less_silica_eV": -1.308, "slab_gap_eV": 5.465}, "structure_from_the_learned_potentials": {"cell_angstrom": [10.5, 10.5, 29.0], "elements": "O Si Si Si O O O Si O O O O O O O Si O O Si Si O O Si O O Si O O Si O Si O Si O Si O O O Si O O O O O Si Si O O O Si O O O O Si O O Si O O O O O Si O Si O Si Si Si O O O O Hf O O O Hf Hf O Hf O Hf Hf O O Hf O O O O Hf O O O O Hf Hf O O O Hf O O Hf O O O O Hf O Hf Hf O O Hf Hf Hf O O O O O O O O O Hf O O Hf Hf Hf Hf O O O O Hf O O O O O Y O Y Mg O Mg Y O O O O Y Y O O Y O O", "tags": "0001010110010101001110110111000101111000000100001001010101111010110001011212121111122222121211121222222211212221121212112122121111212212112221111111111111111111111", "positions_angstrom": [[7.743, 0.365, 5.622], [9.655, 6.299, 8.24], [7.18, 1.645, 6.497], [5.832, 4.509, 14.745], [1.966, 5.513, 5.824], [2.618, 4.217, 9.591], [10.245, 7.582, 7.455], [1.923, 9.087, 10.335], [1.48, 0.065, 10.931], [6.762, 8.245, 5.427], [7.498, 1.3, 8.075], [10.102, 2.203, 10.405], [8.402, 5.485, 7.59], [4.835, 6.885, 12.575], [0.429, 5.288, 8.162], [8.97, 2.801, 11.438], [3.124, 0.401, 6.848], [3.268, 7.054, 7.586], [9.678, 7.91, 10.821], [2.829, 4.031, 11.15], [2.581, 5.557, 11.806], [9.973, 4.476, 5.87], [3.2, 7.067, 12.203], [3.116, 8.329, 11.158], [5.882, 6.712, 7.415], [8.328, 8.226, 13.506], [9.27, 9.489, 10.723], [6.984, 10.269, 10.235], [1.796, 0.036, 7.718], [5.55, 1.588, 6.297], [4.544, 6.226, 8.173], [8.338, 1.353, 11.952], [3.195, 3.532, 8.265], [9.146, 6.846, 9.704], [0.202, 3.615, 14.0], [9.801, 3.521, 12.663], [9.13, 7.433, 12.292], [1.057, 1.199, 8.612], [6.973, 10.341, 8.624], [4.412, 6.795, 5.288], [4.245, 4.676, 7.79], [9.366, 8.758, 5.436], [4.045, 2.17, 8.373], [4.263, 3.594, 11.768], [7.913, 9.271, 6.016], [8.308, 4.665, 6.193], [7.144, 5.593, 5.389], [2.264, 9.379, 8.764], [10.367, 2.343, 14.968], [2.872, 6.86, 6.008], [5.365, 10.351, 8.266], [4.934, 6.146, 9.756], [7.734, 9.245, 7.665], [9.283, 8.496, 14.795], [6.051, 6.814, 5.803], [2.013, 2.537, 11.233], [7.751, 3.126, 6.167], [8.08, 10.353, 11.434], [7.843, 3.756, 10.85], [0.763, 7.976, 10.582], [7.049, 7.35, 14.003], [1.903, 3.441, 7.253], [5.002, 5.964, 15.016], [0.908, 4.65, 6.73], [1.848, 3.494, 13.777], [5.422, 7.309, 14.099], [0.64, 10.018, 6.747], [0.274, 8.526, 6.256], [4.538, 0.976, 7.415], [1.057, 1.526, 10.263], [1.712, 7.989, 5.618], [7.711, 9.574, 12.817], [6.606, 4.642, 13.378], [2.122, 5.75, 21.891], [9.942, 2.17, 19.496], [10.095, 2.255, 21.684], [0.723, 9.164, 18.205], [2.123, 9.25, 21.894], [4.643, 2.138, 19.516], [4.573, 5.766, 19.594], [6.001, 4.108, 19.944], [9.811, 5.749, 19.567], [6.008, 9.24, 18.122], [3.589, 9.249, 23.291], [6.253, 0.506, 22.189], [7.368, 2.257, 21.892], [4.841, 5.755, 21.707], [6.253, 7.504, 22.19], [0.718, 0.466, 19.999], [4.884, 0.503, 23.664], [3.498, 3.861, 19.606], [7.699, 4.006, 23.708], [9.827, 9.257, 19.621], [7.148, 0.627, 16.21], [0.652, 4.088, 20.027], [7.366, 9.256, 21.894], [1.268, 0.273, 16.255], [3.589, 2.249, 23.291], [8.846, 2.254, 23.272], [10.138, 7.505, 23.639], [7.697, 0.507, 23.707], [10.094, 5.754, 21.684], [3.588, 5.749, 23.289], [4.84, 9.255, 21.708], [8.681, 0.474, 19.886], [1.989, 0.388, 18.263], [2.441, 7.499, 23.708], [0.594, 5.793, 17.996], [2.441, 3.999, 23.707], [4.884, 7.501, 23.664], [1.009, 0.5, 22.172], [5.962, 5.934, 18.098], [2.02, 7.523, 18.317], [1.009, 3.999, 22.169], [3.419, 0.44, 19.823], [2.44, 0.499, 23.712], [7.077, 4.238, 18.103], [8.846, 5.753, 23.272], [1.956, 4.152, 18.308], [3.697, 1.665, 17.662], [10.139, 4.001, 23.64], [1.071, 2.268, 18.247], [10.136, 0.504, 23.64], [4.884, 4.003, 23.665], [5.975, 7.517, 20.079], [4.842, 2.256, 21.708], [5.973, 0.505, 20.001], [8.543, 9.191, 17.916], [4.582, 9.272, 19.572], [3.463, 7.576, 19.81], [2.123, 2.248, 21.893], [7.227, 7.601, 18.454], [1.008, 7.5, 22.169], [8.844, 9.254, 23.272], [7.327, 0.433, 18.295], [7.368, 5.755, 21.892], [0.729, 7.402, 20.023], [8.664, 7.481, 19.869], [7.699, 7.504, 23.706], [6.253, 4.005, 22.19], [10.094, 9.254, 21.684], [6.218, 2.304, 18.135], [2.235, 3.847, 16.393], [3.241, 9.194, 17.745], [0.127, 5.106, 14.733], [10.042, 6.716, 16.05], [8.727, 3.954, 19.259], [5.22, 1.739, 16.032], [1.866, 2.055, 15.608], [4.595, 3.439, 14.673], [3.519, 2.448, 13.312], [2.814, 9.223, 15.292], [9.036, 1.609, 17.729], [3.463, 0.994, 14.708], [8.48, 6.072, 17.658], [2.518, 7.41, 13.635], [2.552, 5.419, 14.971], [9.413, 0.575, 15.879], [6.636, 3.992, 16.083], [4.798, 8.594, 14.78], [6.064, 4.94, 11.28], [3.198, 5.826, 18.052], [1.682, 7.34, 16.178]]}, "structure_after_r2SCAN": {"cell_angstrom": [10.5, 10.5, 29.0], "elements": "O Si Si Si O O O Si O O O O O O O Si O O Si Si O O Si O O Si O O Si O Si O Si O Si O O O Si O O O O O Si Si O O O Si O O O O Si O O Si O O O O O Si O Si O Si Si Si O O O O Hf O O O Hf Hf O Hf O Hf Hf O O Hf O O O O Hf O O O O Hf Hf O O O Hf O O Hf O O O O Hf O Hf Hf O O Hf Hf Hf O O O O O O O O O Hf O O Hf Hf Hf Hf O O O O Hf O O O O O Y O Y Mg O Mg Y O O O O Y Y O O Y O O", "tags": "0001010110010101001110110111000101111000000100001001010101111010110001011212121111122222121211121222222211212221121212112122121111212212112221111111111111111111111", "positions_angstrom": [[7.743, 0.365, 5.622], [9.655, 6.299, 8.24], [7.18, 1.645, 6.497], [5.699, 4.163, 14.487], [1.966, 5.513, 5.824], [2.557, 4.206, 9.555], [10.245, 7.582, 7.455], [1.905, 9.01, 10.309], [1.433, -0.038, 10.935], [6.762, 8.245, 5.427], [7.498, 1.3, 8.075], [9.96, 1.924, 10.389], [8.402, 5.485, 7.59], [4.787, 6.726, 12.481], [0.429, 5.288, 8.162], [8.827, 2.6, 11.362], [3.124, 0.401, 6.848], [3.268, 7.054, 7.586], [9.651, 7.832, 10.826], [2.733, 3.935, 11.1], [2.522, 5.444, 11.755], [9.973, 4.476, 5.87], [3.176, 6.94, 12.085], [3.117, 8.227, 11.065], [5.882, 6.712, 7.415], [8.18, 8.043, 13.425], [9.234, 9.407, 10.79], [6.958, 10.229, 10.221], [1.796, 0.036, 7.718], [5.55, 1.588, 6.297], [4.544, 6.226, 8.173], [8.242, 1.199, 12.057], [3.195, 3.532, 8.265], [9.116, 6.805, 9.69], [0.098, 3.392, 13.787], [9.654, 3.447, 12.478], [9.055, 7.288, 12.248], [1.057, 1.199, 8.612], [6.973, 10.341, 8.624], [4.412, 6.795, 5.288], [4.245, 4.676, 7.79], [9.366, 8.758, 5.436], [4.045, 2.17, 8.373], [4.178, 3.433, 11.61], [7.913, 9.271, 6.016], [8.308, 4.665, 6.193], [7.144, 5.593, 5.389], [2.264, 9.379, 8.764], [10.277, 2.034, 14.633], [2.872, 6.86, 6.008], [5.365, 10.351, 8.266], [4.896, 6.144, 9.748], [7.734, 9.245, 7.665], [9.159, 8.382, 14.668], [6.051, 6.814, 5.803], [1.917, 2.442, 11.121], [7.751, 3.126, 6.167], [7.996, 10.227, 11.455], [7.691, 3.459, 10.665], [0.735, 7.906, 10.566], [6.976, 7.094, 13.964], [1.903, 3.441, 7.253], [4.897, 5.619, 14.832], [0.908, 4.65, 6.73], [1.729, 3.341, 13.49], [5.335, 7.028, 14.03], [0.64, 10.018, 6.747], [0.274, 8.526, 6.256], [4.538, 0.976, 7.415], [0.97, 1.4, 10.247], [1.712, 7.989, 5.618], [7.513, 9.37, 12.751], [6.528, 4.415, 13.169], [1.793, 5.289, 21.516], [9.668, 1.722, 19.126], [9.766, 1.794, 21.309], [0.428, 8.714, 17.831], [1.794, 8.79, 21.519], [4.365, 1.677, 19.136], [4.296, 5.315, 19.218], [5.706, 3.636, 19.587], [9.52, 5.306, 19.202], [5.733, 8.782, 17.759], [3.26, 8.788, 22.916], [5.924, 0.045, 21.814], [7.039, 1.796, 21.517], [4.511, 5.294, 21.332], [5.924, 7.043, 21.815], [0.414, 0.01, 19.628], [4.554, 0.042, 23.289], [3.223, 3.414, 19.217], [7.37, 3.545, 23.333], [9.524, 8.803, 19.251], [6.938, 0.208, 15.833], [0.36, 3.644, 19.66], [7.036, 8.795, 21.519], [1.05, -0.123, 15.915], [3.259, 1.788, 22.916], [8.516, 1.793, 22.897], [9.809, 7.044, 23.264], [7.368, 0.046, 23.332], [9.765, 5.293, 21.309], [3.258, 5.288, 22.914], [4.511, 8.794, 21.333], [8.384, 0.026, 19.504], [1.705, -0.048, 17.933], [2.111, 7.038, 23.332], [0.336, 5.377, 17.645], [2.112, 3.538, 23.332], [4.555, 7.04, 23.289], [0.68, 0.039, 21.797], [5.698, 5.455, 17.744], [1.754, 7.101, 18.009], [0.68, 3.538, 21.794], [3.121, 0.01, 19.486], [2.111, 0.038, 23.337], [6.825, 3.768, 17.782], [8.516, 5.292, 22.897], [1.678, 3.732, 17.964], [3.455, 1.177, 17.282], [9.81, 3.54, 23.265], [0.824, 1.84, 17.894], [9.807, 0.043, 23.265], [4.555, 3.542, 23.29], [5.669, 7.058, 19.704], [4.512, 1.795, 21.333], [5.676, 0.046, 19.616], [8.258, 8.705, 17.573], [4.298, 8.835, 19.202], [3.18, 7.121, 19.478], [1.794, 1.787, 21.518], [6.942, 7.137, 18.11], [0.679, 7.04, 21.794], [8.515, 8.793, 22.897], [7.065, -0.039, 17.897], [7.038, 5.294, 21.517], [0.42, 6.958, 19.66], [8.357, 7.024, 19.539], [7.37, 7.043, 23.331], [5.924, 3.544, 21.815], [9.765, 8.793, 21.309], [5.958, 1.848, 17.765], [2.072, 3.431, 16.079], [2.971, 8.773, 17.457], [-0.01, 4.832, 14.581], [9.815, 6.439, 15.819], [8.458, 3.489, 18.921], [5.024, 1.324, 15.657], [1.707, 1.651, 15.329], [4.478, 3.094, 14.366], [3.337, 2.163, 13.027], [2.637, 8.901, 15.034], [8.804, 1.154, 17.363], [3.254, 0.663, 14.359], [8.233, 5.631, 17.343], [2.425, 7.285, 13.471], [2.404, 5.151, 14.83], [9.214, 0.233, 15.47], [6.516, 3.563, 15.767], [4.697, 8.278, 14.755], [5.984, 4.724, 11.117], [2.934, 5.409, 17.667], [1.467, 6.98, 15.894]]}, "run_times": ["melt and quench of 2 cells with the learned potential PET-MAD, 64 runs (163 atoms): 2,088 to 6,359 s each on 4 vCPUs (AMD EPYC, Intel Xeon).", "r²SCAN relaxation, 127 runs (163 atoms): 118 to 863 s each on 16 vCPUs (AMD EPYC, Intel Xeon).", "HSE06 single point, 4 runs (163 atoms): 732 to 803 s each on 16 vCPUs (AMD EPYC, Intel Xeon)."]}